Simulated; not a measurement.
{"formula": "Cu2UBr6", "space_group": "C2/c", "property": "a calculation that gave no result", "of": {"calculation": "a calculation of field gradients", "settings": {"element": "Cu", "spin_orbit": false}}, "method": {"name": "a calculation of field gradients, for the crystal as relaxed in r²SCAN+rVV10", "program": "dft"}, "notes": ["The remaining notes are on the crystal's structure and ground state.", "A partly filled 5f shell has several states in r²SCAN, and a calculation can end in one that is up to 0.1 eV per atom above the lowest, with another gap and another ranking of the magnetic orders.", "The ground state's moments on uranium are the spins alone, without the orbital moments that spin–orbit coupling brings. The real moments on uranium, and their order, may be quite different, or they may vanish.", "r²SCAN puts the filled 5f levels of uranium too high and the empty ones too low, so the real gap may be much wider than r²SCAN's, as it was by 1.5 to 2 eV in our tests of three dioxides.", "With spin–orbit coupling a gap in r²SCAN+rVV10 is usually too narrow, so it needn't be nearer the real one than the gap without.", "r²SCAN+rVV10 can choose the wrong magnetic order, or give one to a crystal that really has none."], "caution": "The crystal's structure or ground state is in some doubt; see the notes after the results.", "structure": {"cell": {"a": 14.474, "b": 11.937, "c": 6.763, "beta": 116.12}, "sites": [["Cu", "8f", 0.2214, 0.1489, 0.0641], ["U", "4e", 0, 0.7503, 0.25], ["Br", "8f", 0.1181, 0.421, 0.6862], ["Br", "8f", 0.1272, 0.0846, 0.7011], ["Br", "8f", 0.1254, 0.2543, 0.2025]], "relaxed_in": "r²SCAN+rVV10", "starting_structure": "a guess, made by putting other elements into another crystal's structure, and relaxing or resizing it with learned potentials"}, "ground_state": {"method": "r²SCAN+rVV10", "program": "dft", "energy_above_hull_meV_per_atom": 0, "magnetic_order": "antiferromagnetic"}, "notes_on_the_results": {"notes": ["The electrons settled in another state when they were calculated again.", "The remaining notes are on the crystal's structure and ground state.", "In its magnetic order, a distortion strains the crystal by up to 0.3% and shifts atoms by up to 0.02 Å, which is averaged out in the structure that is given.", "The ground state's band edges weren't searched for again with spin–orbit coupling, so its gap with that may be too wide."]}, "run_times": {"this_calculation": ["r²SCAN+rVV10 single point with electric field gradients, 2 runs (36 atoms, 48 k-points, spin-polarised): 5.9 to 8.5 min each on 16 vCPUs (Intel Xeon)."]}}